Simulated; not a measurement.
{"formula": "Rb2AgBrCl6", "space_group": "I4/mmm", "property": "relaxed structure and formation energy", "method": {"name": "r²SCAN+rVV10", "program": "dft"}, "notes": ["A learned potential took the relaxation's first steps, and DFT finished it. No distortion of lower symmetry was looked for, except any that an order of spins or orbitals brings, so the crystal may be unstable against one.", "The hull is built from a list of measured and predicted phases of these elements, in the same method. Most of those were relaxed by a learned potential and then loosely by DFT, which in a few left the potential's cell as it was.", "In our tests the cohesive energies of 22 transition metals missed by 0.4 eV per atom on average, and a compound carries its elements' errors in proportion.", "A label such as Cl1 counts that element's sites, in the structure's order.", "The formation energy is relative to bcc Rb, fcc Ag, solid Br₂ and Cl₂ molecules.", "Our list of phases has no other structure of this formula, so none was compared.", "r²SCAN+rVV10 puts Cu's and Ag's filled d levels too high, so such a compound's gap is typically 1 to 2 eV too narrow, and can close."], "caution": "Some of these results are doubtful; see the notes after them.", "structure": {"cell": {"a": 7.175, "c": 11.239}, "sites": [["Rb", "4d", 0, 0.5, 0.25], ["Ag", "2a", 0, 0, 0], ["Br", "2b", 0, 0, 0.5], ["Cl", "4e", 0, 0, 0.2137], ["Cl", "8h", 0.2572, 0.2572, 0]], "relaxed_in": "r²SCAN+rVV10", "before_relaxation": {"source": "a calculated one from the Alexandria database", "space_group": "I4/mmm", "cell": {"a": 7.351, "c": 11.629}, "sites": [["Rb", "4d", 0, 0.5, 0.25], ["Ag", "2a", 0, 0, 0], ["Br", "2b", 0, 0, 0.5], ["Cl", "4e", 0, 0, 0.2078], ["Cl", "8h", 0.2613, 0.2613, 0]]}}, "values": {"formation_energy_eV_per_atom": -1.14, "energy_above_hull_meV_per_atom": 74, "cohesive_energy_eV_per_atom": 2.56, "band_gap_eV": 0.38, "gap_is_direct": false, "least_direct_gap_eV": 0.42, "density_g_per_cm3": 3.28, "volume_Å3_per_atom": 28.93, "magnetic_order": "none", "dimensions_of_bonding": 3, "is_polar": false, "nearest_neighbours_Å": {"Ag–Cl": 2.4, "Br–Cl": 2.46, "Rb–Cl": 3.61}, "neighbours": {"Rb": "12 Cl (4 at 3.61 and 8 at 3.79 Å) [RbCl₁₂ cuboctahedron]", "Ag": "6 Cl (2 at 2.40 and 4 at 2.61 Å) [AgCl₆ octahedron]", "Br": "4 Cl at 2.46 Å [BrCl₄ square]", "Cl1": "1 Ag at 2.40 Å and 4 Rb at 3.61 Å", "Cl2": "1 Br at 2.46 Å, 1 Ag at 2.61 Å (Br–Cl–Ag 180°) and 4 Rb at 3.79 Å"}, "lowest_mixture_of_other_formulas": [{"formula": "RbAgCl3", "space_group": "Pm-3m", "share_of_atoms": 0.5, "formation_energy_eV_per_atom": -1.366, "structure_is_from": "the Materials Project"}, {"formula": "RbBrCl2", "space_group": "Pa-3", "share_of_atoms": 0.4, "formation_energy_eV_per_atom": -1.278, "structure_is_from": "our own calculations"}, {"formula": "Cl2", "space_group": "Cmce", "share_of_atoms": 0.1, "formation_energy_eV_per_atom": -0.207, "structure_is_from": "the Materials Project"}], "energy_above_that_mixture_meV_per_atom": 74}, "notes_on_the_results": {"notes": ["With a gap as narrow as this crystal's, r²SCAN+rVV10 can put the wrong valley lowest, as it does in Ge.", "Through its 6 Cl, Ag shares corners with 4 Br. Through its 4 Cl, Br shares corners with 4 Ag. That count leaves out Rb.", "No moments survive from a start with parallel spins.", "The band gap is indirect, from a point near k = (0, 0, 0.54) to Γ. The least direct gap lies at a point near k = (0, 0, 0.5). Here k is in the reciprocal axes of the conventional cell."], "on_the_method": {"known_error": "On compounds with a large volume per atom in our tests, it missed measured formation enthalpies by 0.06 eV per atom and volumes by 1.7% on average. Its competing phases and elements may have used any of our builds. Put on one zero, their energies agreed within 0.13 meV per atom in nine of ten, but about one magnetic run in fifty ended in another state."}}, "run_times": {"relaxation_and_ground_state": ["The learned potential PET-MAD, first guess at the structure, which DFT may not use (10 atoms): 15 s on 4 vCPUs (Intel Xeon).", "r²SCAN+rVV10 single point, 2 runs (10 atoms): 9 s (32 k-points, spin-polarised) and 16 s (128 k-points) on 4 vCPUs (Intel Xeon).", "r²SCAN+rVV10 relaxation (10 atoms, 75 k-points, 5 steps): 7 s on 16 vCPUs (Intel Xeon).", "r²SCAN+rVV10 single point with band energies (10 atoms, 75 k-points, bands at 62 k-points): 8 s on 16 vCPUs (Intel Xeon).", "r²SCAN+rVV10 single point with band energies, 5 runs (10 atoms, 75 k-points): from 12 s (bands at 6 k-points) to 19 s (bands at 33 k-points) on 4 vCPUs (Intel Xeon), summing to 70 s.", "Together these used 11 vCPU-minutes."]}}